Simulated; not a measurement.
{"material": "amorphous Si₀.₉Be₀.₁O₁.₉ on GaN", "family": "amorphous insulators on GaN and silicon carbide", "design": {"channel": "GaN", "host": "Si", "guest": "Be", "share": 0.1, "nitrogen": 0}, "what": "one periodic stack of amorphous Si₀.₉Be₀.₁O₁.₉ and GaN(0001), with two interfaces", "formula": "Be4Ga120H18N120O89Si38", "method": "Quenched from the melt with the learned potential PET-MAD, and partly relaxed in r²SCAN with the channel's inner planes held. The barriers use this stack's line-up, HSE06 edges for the channel, and dielectric-dependent PBE0 edges for the vibrating glass. The channel is two mirrored halves, whose backs are capped with hydrogen and face each other across a gap.", "check_against_measurements": {"summary": "Barriers for holes were compared with 18 photoemission values from three groups, mostly of simple oxides on GaN. A change of insulator within one group's values was 0.63 eV off, against 1.03 eV for predicting no change, but among the metal oxides alone it was hardly better than predicting no change. Barriers for electrons failed the same check (1.6 eV off, no better than no change), and oxynitrides, the interface's own dipole and the other properties are unchecked.", "properties": {"barrier for holes": {"bar": "missed, with an error in a change of 0.63 eV, where 0.5 was allowed and predicting no change gives 1.03", "least_change_taken_as_resolved": "0.65 eV"}}, "failed": {"barrier for electrons": "an error in a change of 1.63 eV, against a bar of 0.50 and 1.60 for predicting no change"}}, "caveats": ["The hybrid's gaps of these glasses can miss those of real films by about 2 eV either way. Silica's is 9.9 eV against a measured 8.9 (Afanas'ev and Stesmans, 2000), and MgO's barriers on GaN are 2.3 eV for holes and 0.1 for electrons, against a measured 1.2 and 2.8 (Supardan and colleagues, 2019)."], "caution": "Some of these results are doubtful; see the notes after them.", "against_photoemission": "This very pair wasn't compared. In the check's SiO₂ on GaN, the barrier for holes is within 0.1 eV of the median of 2 series of measurements (whose values span 1.2 eV). This design may miss by another amount.", "quench_ps": 13.8, "barriers_ev": {"electrons": 3.637, "holes": 2.729}, "r2scan_gap_at_one_k_point_ev": 2.372, "largest_force_left_ev_angstrom": 0.109, "structure_from_learned_potential": {"lattice_angstrom": [[9.567, 5.524, 0.0], [-9.567, 5.524, 0.0], [0.0, 0.0, 47.072]], "sites_fractional": [["Ga", 0.9971, 0.4978, 0.5951], ["Ga", 0.1641, 0.8308, 0.59], ["Ga", 0.0049, 0.0076, 0.5993], ["Ga", 0.1581, 0.3212, 0.5956], ["Ga", 0.3341, 0.662, 0.5979], ["Ga", 0.331, 0.1568, 0.5948], ["Ga", 0.4999, 0.4922, 0.5978], ["Ga", 0.6664, 0.835, 0.5986], ["Ga", 0.5023, 0.9937, 0.5969], ["Ga", 0.6668, 0.3316, 0.5919], ["Ga", 0.8327, 0.6657, 0.5949], ["Ga", 0.8378, 0.1692, 0.5956], ["N", 0.1673, 0.6638, 0.5833], ["N", 0.3367, 0.9921, 0.5818], ["N", 0.1701, 0.1608, 0.5812], ["N", 0.3308, 0.4921, 0.5848], ["N", 0.4983, 0.8285, 0.583], ["N", 0.4967, 0.3265, 0.5817], ["N", 0.6619, 0.6652, 0.5839], ["N", 0.835, 0.9996, 0.5839], ["N", 0.6627, 0.1606, 0.5818], ["N", 0.8321, 0.4998, 0.5806], ["N", 0.9999, 0.8336, 0.5814], ["N", 0.001, 0.3352, 0.5808], ["Ga", 0.1671, 0.665, 0.5407], ["Ga", 0.3354, 0.0003, 0.5401], ["Ga", 0.1663, 0.1651, 0.5407], ["Ga", 0.3329, 0.4984, 0.542], ["Ga", 0.5002, 0.8329, 0.5415], ["Ga", 0.4991, 0.3329, 0.5405], ["Ga", 0.6653, 0.6668, 0.5418], ["Ga", 0.8339, 0.9996, 0.542], ["Ga", 0.6661, 0.1651, 0.5406], ["Ga", 0.8338, 0.5007, 0.5399], ["Ga", 0.9989, 0.8341, 0.5403], ["Ga", 0.0, 0.3332, 0.5403], ["N", 0.0, 0.5, 0.5273], ["N", 0.1667, 0.8333, 0.5273], ["N", 0.0, 0.0, 0.5273], ["N", 0.1667, 0.3333, 0.5273], ["N", 0.3333, 0.6667, 0.5273], ["N", 0.3333, 0.1667, 0.5273], ["N", 0.5, 0.5, 0.5273], ["N", 0.6667, 0.8333, 0.5273], ["N", 0.5, 0.0, 0.5273], ["N", 0.6667, 0.3333, 0.5273], ["N", 0.8333, 0.6667, 0.5273], ["N", 0.8333, 0.1667, 0.5273], ["Ga", 0.0, 0.5, 0.4857], ["Ga", 0.1667, 0.8333, 0.4857], ["Ga", 0.0, 0.0, 0.4857], ["Ga", 0.1667, 0.3333, 0.4857], ["Ga", 0.3333, 0.6667, 0.4857], ["Ga", 0.3333, 0.1667, 0.4857], ["Ga", 0.5, 0.5, 0.4857], ["Ga", 0.6667, 0.8333, 0.4857], ["Ga", 0.5, 0.0, 0.4857], ["Ga", 0.6667, 0.3333, 0.4857], ["Ga", 0.8333, 0.6667, 0.4857], ["Ga", 0.8333, 0.1667, 0.4857], ["N", 0.1667, 0.6667, 0.4721], ["N", 0.3333, 1.0, 0.4721], ["N", 0.1667, 0.1667, 0.4721], ["N", 0.3333, 0.5, 0.4721], ["N", 0.5, 0.8333, 0.4721], ["N", 0.5, 0.3333, 0.4721], ["N", 0.6667, 0.6667, 0.4721], ["N", 0.8333, 1.0, 0.4721], ["N", 0.6667, 0.1667, 0.4721], ["N", 0.8333, 0.5, 0.4721], ["N", 0.0, 0.8333, 0.4721], ["N", 1.0, 0.3333, 0.4721], ["Ga", 0.1667, 0.6667, 0.4305], ["Ga", 0.3333, 1.0, 0.4305], ["Ga", 0.1667, 0.1667, 0.4305], ["Ga", 0.3333, 0.5, 0.4305], ["Ga", 0.5, 0.8333, 0.4305], ["Ga", 0.5, 0.3333, 0.4305], ["Ga", 0.6667, 0.6667, 0.4305], ["Ga", 0.8333, 1.0, 0.4305], ["Ga", 0.6667, 0.1667, 0.4305], ["Ga", 0.8333, 0.5, 0.4305], ["Ga", 0.0, 0.8333, 0.4305], ["Ga", 1.0, 0.3333, 0.4305], ["N", 0.0, 0.5, 0.4169], ["N", 0.1667, 0.8333, 0.4169], ["N", 0.0, 0.0, 0.4169], ["N", 0.1667, 0.3333, 0.4169], ["N", 0.3333, 0.6667, 0.4169], ["N", 0.3333, 0.1667, 0.4169], ["N", 0.5, 0.5, 0.4169], ["N", 0.6667, 0.8333, 0.4169], ["N", 0.5, 0.0, 0.4169], ["N", 0.6667, 0.3333, 0.4169], ["N", 0.8333, 0.6667, 0.4169], ["N", 0.8333, 0.1667, 0.4169], ["Ga", 0.0, 0.5, 0.3754], ["Ga", 0.1667, 0.8333, 0.3754], ["Ga", 0.0, 0.0, 0.3754], ["Ga", 0.1667, 0.3333, 0.3754], ["Ga", 0.3333, 0.6667, 0.3754], ["Ga", 0.3333, 0.1667, 0.3754], ["Ga", 0.5, 0.5, 0.3754], ["Ga", 0.6667, 0.8333, 0.3754], ["Ga", 0.5, 0.0, 0.3754], ["Ga", 0.6667, 0.3333, 0.3754], ["Ga", 0.8333, 0.6667, 0.3754], ["Ga", 0.8333, 0.1667, 0.3754], ["N", 0.1667, 0.6667, 0.3618], ["N", 0.3333, 1.0, 0.3618], ["N", 0.1667, 0.1667, 0.3618], ["N", 0.3333, 0.5, 0.3618], ["N", 0.5, 0.8333, 0.3618], ["N", 0.5, 0.3333, 0.3618], ["N", 0.6667, 0.6667, 0.3618], ["N", 0.8333, 1.0, 0.3618], ["N", 0.6667, 0.1667, 0.3618], ["N", 0.8333, 0.5, 0.3618], ["N", 0.0, 0.8333, 0.3618], ["N", 1.0, 0.3333, 0.3618], ["H", 0.3333, 1.0, 0.3401], ["H", 0.1667, 0.1667, 0.3401], ["H", 0.3333, 0.5, 0.3401], ["H", 0.5, 0.8333, 0.3401], ["H", 0.6667, 0.6667, 0.3401], ["H", 0.6667, 0.1667, 0.3401], ["H", 0.8333, 0.5, 0.3401], ["H", 0.0, 0.8333, 0.3401], ["H", 1.0, 0.3333, 0.3401], ["Ga", 0.9969, 0.5107, 0.9993], ["Ga", 0.1708, 0.8367, 0.9987], ["Ga", 0.0013, 0.9954, 0.9969], ["Ga", 0.1656, 0.3422, 0.9991], ["Ga", 0.3362, 0.6717, 0.9978], ["Ga", 0.3383, 0.1736, 0.001], ["Ga", 0.4972, 0.4986, 0.0006], ["Ga", 0.6712, 0.8345, 0.9997], ["Ga", 0.5013, 0.0034, 0.007], ["Ga", 0.6685, 0.3415, 0.0006], ["Ga", 0.8403, 0.6797, 0.0014], ["Ga", 0.8334, 0.1658, 0.0005], ["N", 0.1708, 0.6707, 0.0122], ["N", 0.3351, 0.0025, 0.0148], ["N", 0.166, 0.1724, 0.0122], ["N", 0.3334, 0.5062, 0.0134], ["N", 0.5054, 0.8371, 0.0135], ["N", 0.5018, 0.3361, 0.0147], ["N", 0.6634, 0.666, 0.0137], ["N", 0.8375, 0.0003, 0.0133], ["N", 0.6686, 0.1713, 0.0137], ["N", 0.8312, 0.508, 0.0153], ["N", 0.0111, 0.8399, 0.0148], ["N", 0.995, 0.3388, 0.0127], ["Ga", 0.1673, 0.6674, 0.0542], ["Ga", 0.3315, 0.9997, 0.056], ["Ga", 0.1656, 0.1672, 0.0541], ["Ga", 0.3332, 0.5008, 0.0547], ["Ga", 0.5007, 0.8317, 0.0556], ["Ga", 0.5004, 0.3338, 0.0555], ["Ga", 0.6662, 0.666, 0.0551], ["Ga", 0.8347, 0.9995, 0.0547], ["Ga", 0.6686, 0.1689, 0.0558], ["Ga", 0.8335, 0.5014, 0.0557], ["Ga", 0.0018, 0.8348, 0.0553], ["Ga", 0.9997, 0.3346, 0.0545], ["N", 0.0, 0.5, 0.0688], ["N", 0.1667, 0.8333, 0.0688], ["N", 0.0, 0.0, 0.0688], ["N", 0.1667, 0.3333, 0.0688], ["N", 0.3333, 0.6667, 0.0688], ["N", 0.3333, 0.1667, 0.0688], ["N", 0.5, 0.5, 0.0688], ["N", 0.6667, 0.8333, 0.0688], ["N", 0.5, 0.0, 0.0688], ["N", 0.6667, 0.3333, 0.0688], ["N", 0.8333, 0.6667, 0.0688], ["N", 0.8333, 0.1667, 0.0688], ["Ga", 0.0, 0.5, 0.1103], ["Ga", 0.1667, 0.8333, 0.1103], ["Ga", 0.0, 0.0, 0.1103], ["Ga", 0.1667, 0.3333, 0.1103], ["Ga", 0.3333, 0.6667, 0.1103], ["Ga", 0.3333, 0.1667, 0.1103], ["Ga", 0.5, 0.5, 0.1103], ["Ga", 0.6667, 0.8333, 0.1103], ["Ga", 0.5, 0.0, 0.1103], ["Ga", 0.6667, 0.3333, 0.1103], ["Ga", 0.8333, 0.6667, 0.1103], ["Ga", 0.8333, 0.1667, 0.1103], ["N", 0.1667, 0.6667, 0.1239], ["N", 0.3333, 1.0, 0.1239], ["N", 0.1667, 0.1667, 0.1239], ["N", 0.3333, 0.5, 0.1239], ["N", 0.5, 0.8333, 0.1239], ["N", 0.5, 0.3333, 0.1239], ["N", 0.6667, 0.6667, 0.1239], ["N", 0.8333, 1.0, 0.1239], ["N", 0.6667, 0.1667, 0.1239], ["N", 0.8333, 0.5, 0.1239], ["N", 0.0, 0.8333, 0.1239], ["N", 1.0, 0.3333, 0.1239], ["Ga", 0.1667, 0.6667, 0.1655], ["Ga", 0.3333, 1.0, 0.1655], ["Ga", 0.1667, 0.1667, 0.1655], ["Ga", 0.3333, 0.5, 0.1655], ["Ga", 0.5, 0.8333, 0.1655], ["Ga", 0.5, 0.3333, 0.1655], ["Ga", 0.6667, 0.6667, 0.1655], ["Ga", 0.8333, 1.0, 0.1655], ["Ga", 0.6667, 0.1667, 0.1655], ["Ga", 0.8333, 0.5, 0.1655], ["Ga", 0.0, 0.8333, 0.1655], ["Ga", 1.0, 0.3333, 0.1655], ["N", 0.0, 0.5, 0.1791], ["N", 0.1667, 0.8333, 0.1791], ["N", 0.0, 0.0, 0.1791], ["N", 0.1667, 0.3333, 0.1791], ["N", 0.3333, 0.6667, 0.1791], ["N", 0.3333, 0.1667, 0.1791], ["N", 0.5, 0.5, 0.1791], ["N", 0.6667, 0.8333, 0.1791], ["N", 0.5, 0.0, 0.1791], ["N", 0.6667, 0.3333, 0.1791], ["N", 0.8333, 0.6667, 0.1791], ["N", 0.8333, 0.1667, 0.1791], ["Ga", 0.0, 0.5, 0.2207], ["Ga", 0.1667, 0.8333, 0.2207], ["Ga", 0.0, 0.0, 0.2207], ["Ga", 0.1667, 0.3333, 0.2207], ["Ga", 0.3333, 0.6667, 0.2207], ["Ga", 0.3333, 0.1667, 0.2207], ["Ga", 0.5, 0.5, 0.2207], ["Ga", 0.6667, 0.8333, 0.2207], ["Ga", 0.5, 0.0, 0.2207], ["Ga", 0.6667, 0.3333, 0.2207], ["Ga", 0.8333, 0.6667, 0.2207], ["Ga", 0.8333, 0.1667, 0.2207], ["N", 0.1667, 0.6667, 0.2343], ["N", 0.3333, 1.0, 0.2343], ["N", 0.1667, 0.1667, 0.2343], ["N", 0.3333, 0.5, 0.2343], ["N", 0.5, 0.8333, 0.2343], ["N", 0.5, 0.3333, 0.2343], ["N", 0.6667, 0.6667, 0.2343], ["N", 0.8333, 1.0, 0.2343], ["N", 0.6667, 0.1667, 0.2343], ["N", 0.8333, 0.5, 0.2343], ["N", 0.0, 0.8333, 0.2343], ["N", 1.0, 0.3333, 0.2343], ["H", 0.3333, 1.0, 0.256], ["H", 0.1667, 0.1667, 0.256], ["H", 0.3333, 0.5, 0.256], ["H", 0.5, 0.8333, 0.256], ["H", 0.6667, 0.6667, 0.256], ["H", 0.6667, 0.1667, 0.256], ["H", 0.8333, 0.5, 0.256], ["H", 0.0, 0.8333, 0.256], ["H", 1.0, 0.3333, 0.256], ["O", 0.3994, 0.573, 0.6847], ["O", 0.9321, 0.5155, 0.7662], ["O", 0.389, 0.259, 0.7719], ["Si", 0.796, 0.4629, 0.6966], ["O", 0.9595, 0.426, 0.8668], ["Si", 0.1493, 0.3649, 0.9302], ["O", 0.8428, 0.0937, 0.7747], ["O", 0.4713, 0.1454, 0.8285], ["O", 0.8099, 0.3448, 0.6786], ["O", 0.1697, 0.3811, 0.8589], ["Si", 0.5103, 0.9206, 0.7845], ["O", 0.8458, 0.9844, 0.713], ["O", 0.7242, 0.2589, 0.7705], ["O", 0.739, 0.61, 0.8753], ["O", 0.8649, 0.9375, 0.9222], ["O", 0.7364, 0.1181, 0.9093], ["O", 0.6935, 0.3541, 0.9625], ["Si", 0.4828, 0.7539, 0.9371], ["O", 0.2227, 0.2229, 0.6711], ["Si", 0.2842, 0.5839, 0.6645], ["Si", 0.3862, 0.6264, 0.7692], ["Si", 0.2102, 0.8755, 0.7942], ["Si", 0.6032, 0.1213, 0.8348], ["Si", 0.7449, 0.1359, 0.756], ["O", 0.7121, 0.0632, 0.6765], ["O", 0.3699, 0.7324, 0.9606], ["O", 0.4761, 0.0826, 0.9084], ["O", 0.198, 0.0305, 0.7423], ["Be", 0.3214, 0.1889, 0.6586], ["Si", 0.4029, 0.2411, 0.8386], ["O", 0.1752, 0.4269, 0.6552], ["O", 0.2232, 0.59, 0.7757], ["O", 0.0647, 0.2094, 0.6266], ["O", 0.211, 0.6495, 0.8651], ["O", 0.3242, 0.1015, 0.6323], ["Si", 0.7024, 0.5458, 0.9066], ["O", 0.3546, 0.1559, 0.963], ["O", 0.8551, 0.8158, 0.9728], ["O", 0.9829, 0.21, 0.682], ["O", 0.1732, 0.7915, 0.8239], ["O", 0.5102, 0.8312, 0.6864], ["Si", 0.8394, 0.1133, 0.6984], ["O", 0.1579, 0.8227, 0.7129], ["O", 0.2797, 0.3431, 0.9224], ["O", 0.5162, 0.8691, 0.9124], ["O", 0.4518, 0.6134, 0.9207], ["O", 0.5027, 0.4448, 0.6355], ["Si", 0.949, 0.8042, 0.6511], ["Si", 0.5776, 0.0237, 0.8986], ["O", 0.1155, 0.1687, 0.7708], ["O", 0.9661, 0.4849, 0.6333], ["O", 0.1554, 0.4026, 0.9631], ["O", 0.4331, 0.5119, 0.7784], ["O", 0.0118, 0.4648, 0.8136], ["Si", 0.1745, 0.7728, 0.8583], ["O", 0.3478, 0.6769, 0.6361], ["O", 0.876, 0.8081, 0.6803], ["O", 0.2206, 0.04, 0.9145], ["Si", 0.0024, 0.2037, 0.7829], ["O", 0.3614, 0.9115, 0.7829], ["O", 0.5938, 0.9939, 0.7553], ["Si", 0.0535, 0.489, 0.7802], ["Si", 0.2168, 0.0296, 0.9492], ["O", 0.6523, 0.8685, 0.6363], ["Si", 0.496, 0.4092, 0.7869], ["O", 0.9031, 0.3481, 0.9373], ["O", 0.7289, 0.6653, 0.9291], ["O", 0.0243, 0.0937, 0.8626], ["O", 0.8847, 0.8133, 0.8406], ["Si", 0.0901, 0.8628, 0.7391], ["O", 0.0198, 0.724, 0.8707], ["O", 0.8373, 0.6712, 0.633], ["O", 0.8459, 0.5448, 0.8336], ["Si", 0.1234, 0.4842, 0.8743], ["Si", 0.5854, 0.3904, 0.6545], ["Be", 0.9438, 0.9512, 0.8528], ["Si", 0.8871, 0.4231, 0.8366], ["O", 0.031, 0.3448, 0.7671], ["O", 0.655, 0.7221, 0.7127], ["O", 0.5388, 0.4333, 0.9097], ["O", 0.0862, 0.7861, 0.6584], ["O", 0.7481, 0.2708, 0.8337], ["O", 0.2815, 0.9236, 0.872], ["Si", 0.1099, 0.2598, 0.6596], ["Si", 0.85, 0.1864, 0.9337], ["O", 0.0178, 0.2172, 0.8169], ["O", 0.481, 0.2326, 0.6679], ["O", 0.4779, 0.4752, 0.9628], ["O", 0.8041, 0.1062, 0.9633], ["O", 0.9258, 0.8169, 0.734], ["O", 0.6554, 0.4588, 0.776], ["Si", 0.8716, 0.6736, 0.8542], ["O", 0.0987, 0.7921, 0.769], ["O", 0.2106, 0.0217, 0.7976], ["O", 0.486, 0.7647, 0.7878], ["O", 0.7333, 0.4144, 0.7276], ["Si", 0.2328, 0.1248, 0.7708], ["O", 0.3852, 0.2044, 0.8726], ["Si", 0.5007, 0.7016, 0.7056], ["O", 0.2504, 0.2226, 0.8311], ["Si", 0.8384, 0.4457, 0.9457], ["O", 0.4185, 0.6688, 0.7359], ["O", 0.5879, 0.038, 0.8643], ["O", 0.6015, 0.0167, 0.8108], ["Si", 0.8322, 0.3468, 0.6448], ["O", 0.1438, 0.4739, 0.9081], ["O", 0.1806, 0.8791, 0.9609], ["Si", 0.7783, 0.8117, 0.9433], ["Si", 0.1021, 0.7113, 0.687], ["O", 0.0827, 0.0545, 0.9575], ["O", 0.5042, 0.9994, 0.6404], ["O", 0.9584, 0.5694, 0.9648], ["Si", 0.7627, 0.4159, 0.761], ["O", 0.8119, 0.2065, 0.6317], ["O", 0.6855, 0.3524, 0.6327], ["O", 0.9484, 0.5956, 0.6977], ["O", 0.6848, 0.4907, 0.6791], ["Be", 0.9998, 0.0605, 0.9314], ["Si", 0.8238, 0.83, 0.7104], ["Si", 0.3402, 0.0647, 0.8915], ["O", 0.0052, 0.9492, 0.6349], ["O", 0.8066, 0.4904, 0.9151], ["Be", 0.4488, 0.1015, 0.6479], ["O", 0.8098, 0.1892, 0.7248], ["Si", 0.1178, 0.2311, 0.8435], ["Si", 0.4389, 0.4638, 0.9301], ["O", 0.007, 0.2044, 0.9242], ["Si", 0.5931, 0.9329, 0.6593], ["O", 0.6342, 0.8094, 0.9563], ["O", 0.4998, 0.3886, 0.8215], ["O", 0.2037, 0.649, 0.6824]]}, "structure_after_r2scan": {"lattice_angstrom": [[9.567, 5.524, 0.0], [-9.567, 5.524, 0.0], [0.0, 0.0, 47.072]], "sites_fractional": [["Ga", 0.9967, 0.4973, 0.5955], ["Ga", 0.1641, 0.8307, 0.5908], ["Ga", 0.0043, 0.0067, 0.5996], ["Ga", 0.1574, 0.3204, 0.5959], ["Ga", 0.3337, 0.6619, 0.5982], ["Ga", 0.3308, 0.1565, 0.5949], ["Ga", 0.4994, 0.4919, 0.5981], ["Ga", 0.666, 0.835, 0.5989], ["Ga", 0.502, 0.9936, 0.5972], ["Ga", 0.6666, 0.3314, 0.5922], ["Ga", 0.8327, 0.6656, 0.5952], ["Ga", 0.8375, 0.169, 0.596], ["N", 0.1668, 0.6634, 0.5835], ["N", 0.3364, 0.9919, 0.5819], ["N", 0.1695, 0.1601, 0.5814], ["N", 0.3302, 0.4917, 0.585], ["N", 0.498, 0.8285, 0.5832], ["N", 0.4969, 0.3267, 0.5819], ["N", 0.6616, 0.665, 0.5841], ["N", 0.8347, 0.9996, 0.584], ["N", 0.6625, 0.1607, 0.582], ["N", 0.8319, 0.4995, 0.5809], ["N", 1.0, 0.8331, 0.5816], ["N", 0.0006, 0.3347, 0.5811], ["Ga", 0.167, 0.665, 0.5409], ["Ga", 0.3354, 0.0002, 0.5403], ["Ga", 0.1663, 0.1651, 0.5408], ["Ga", 0.3328, 0.4983, 0.5423], ["Ga", 0.5002, 0.8331, 0.5417], ["Ga", 0.4991, 0.3329, 0.5407], ["Ga", 0.6654, 0.6669, 0.542], ["Ga", 0.8339, 0.9996, 0.5422], ["Ga", 0.666, 0.165, 0.5408], ["Ga", 0.8338, 0.5008, 0.5402], ["Ga", 0.9989, 0.8341, 0.5406], ["Ga", 0.0, 0.3333, 0.5406], ["N", 0.0, 0.5, 0.5273], ["N", 0.1667, 0.8333, 0.5273], ["N", 0.0, 0.0, 0.5273], ["N", 0.1667, 0.3333, 0.5273], ["N", 0.3333, 0.6667, 0.5273], ["N", 0.3333, 0.1667, 0.5273], ["N", 0.5, 0.5, 0.5273], ["N", 0.6667, 0.8333, 0.5273], ["N", 0.5, 0.0, 0.5273], ["N", 0.6667, 0.3333, 0.5273], ["N", 0.8333, 0.6667, 0.5273], ["N", 0.8333, 0.1667, 0.5273], ["Ga", 0.0, 0.5, 0.4857], ["Ga", 0.1667, 0.8333, 0.4857], ["Ga", 0.0, 0.0, 0.4857], ["Ga", 0.1667, 0.3333, 0.4857], ["Ga", 0.3333, 0.6667, 0.4857], ["Ga", 0.3333, 0.1667, 0.4857], ["Ga", 0.5, 0.5, 0.4857], ["Ga", 0.6667, 0.8333, 0.4857], ["Ga", 0.5, 0.0, 0.4857], ["Ga", 0.6667, 0.3333, 0.4857], ["Ga", 0.8333, 0.6667, 0.4857], ["Ga", 0.8333, 0.1667, 0.4857], ["N", 0.1667, 0.6667, 0.4721], ["N", 0.3333, 1.0, 0.4721], ["N", 0.1667, 0.1667, 0.4721], ["N", 0.3333, 0.5, 0.4721], ["N", 0.5, 0.8333, 0.4721], ["N", 0.5, 0.3333, 0.4721], ["N", 0.6667, 0.6667, 0.4721], ["N", 0.8333, 1.0, 0.4721], ["N", 0.6667, 0.1667, 0.4721], ["N", 0.8333, 0.5, 0.4721], ["N", 0.0, 0.8333, 0.4721], ["N", 1.0, 0.3333, 0.4721], ["Ga", 0.1667, 0.6667, 0.4305], ["Ga", 0.3333, 1.0, 0.4305], ["Ga", 0.1667, 0.1667, 0.4305], ["Ga", 0.3333, 0.5, 0.4305], ["Ga", 0.5, 0.8333, 0.4305], ["Ga", 0.5, 0.3333, 0.4305], ["Ga", 0.6667, 0.6667, 0.4305], ["Ga", 0.8333, 1.0, 0.4305], ["Ga", 0.6667, 0.1667, 0.4305], ["Ga", 0.8333, 0.5, 0.4305], ["Ga", 0.0, 0.8333, 0.4305], ["Ga", 1.0, 0.3333, 0.4305], ["N", 0.0, 0.5, 0.4169], ["N", 0.1667, 0.8333, 0.4169], ["N", 0.0, 0.0, 0.4169], ["N", 0.1667, 0.3333, 0.4169], ["N", 0.3333, 0.6667, 0.4169], ["N", 0.3333, 0.1667, 0.4169], ["N", 0.5, 0.5, 0.4169], ["N", 0.6667, 0.8333, 0.4169], ["N", 0.5, 0.0, 0.4169], ["N", 0.6667, 0.3333, 0.4169], ["N", 0.8333, 0.6667, 0.4169], ["N", 0.8333, 0.1667, 0.4169], ["Ga", 0.0, 0.5, 0.3754], ["Ga", 0.1667, 0.8333, 0.3754], ["Ga", 0.0, 0.0, 0.3754], ["Ga", 0.1667, 0.3333, 0.3754], ["Ga", 0.3333, 0.6667, 0.3754], ["Ga", 0.3333, 0.1667, 0.3754], ["Ga", 0.5, 0.5, 0.3754], ["Ga", 0.6667, 0.8333, 0.3754], ["Ga", 0.5, 0.0, 0.3754], ["Ga", 0.6667, 0.3333, 0.3754], ["Ga", 0.8333, 0.6667, 0.3754], ["Ga", 0.8333, 0.1667, 0.3754], ["N", 0.1667, 0.6667, 0.3618], ["N", 0.3333, 1.0, 0.3618], ["N", 0.1667, 0.1667, 0.3618], ["N", 0.3333, 0.5, 0.3618], ["N", 0.5, 0.8333, 0.3618], ["N", 0.5, 0.3333, 0.3618], ["N", 0.6667, 0.6667, 0.3618], ["N", 0.8333, 1.0, 0.3618], ["N", 0.6667, 0.1667, 0.3618], ["N", 0.8333, 0.5, 0.3618], ["N", 0.0, 0.8333, 0.3618], ["N", 1.0, 0.3333, 0.3618], ["H", 0.3333, 1.0, 0.3401], ["H", 0.1667, 0.1667, 0.3401], ["H", 0.3333, 0.5, 0.3401], ["H", 0.5, 0.8333, 0.3401], ["H", 0.6667, 0.6667, 0.3401], ["H", 0.6667, 0.1667, 0.3401], ["H", 0.8333, 0.5, 0.3401], ["H", 0.0, 0.8333, 0.3401], ["H", 1.0, 0.3333, 0.3401], ["Ga", 0.9968, 0.5115, 0.999], ["Ga", 0.1708, 0.838, 0.9987], ["Ga", 0.0005, 0.9951, 0.9968], ["Ga", 0.165, 0.3423, 0.999], ["Ga", 0.3357, 0.672, 0.9978], ["Ga", 0.3379, 0.1738, 0.0007], ["Ga", 0.4966, 0.4987, 0.0004], ["Ga", 0.6707, 0.8345, 0.9996], ["Ga", 0.5014, 0.004, 0.0063], ["Ga", 0.6688, 0.342, 0.0005], ["Ga", 0.8401, 0.6804, 0.0011], ["Ga", 0.8331, 0.1658, 0.0004], ["N", 0.1704, 0.6715, 0.0122], ["N", 0.3357, 0.0035, 0.0147], ["N", 0.1657, 0.1726, 0.0121], ["N", 0.3331, 0.5063, 0.0133], ["N", 0.5052, 0.8376, 0.0134], ["N", 0.5018, 0.3364, 0.0144], ["N", 0.6631, 0.666, 0.0135], ["N", 0.8369, 0.0001, 0.0133], ["N", 0.6687, 0.1718, 0.0136], ["N", 0.8316, 0.5091, 0.0151], ["N", 0.0104, 0.84, 0.0148], ["N", 0.9947, 0.3394, 0.0126], ["Ga", 0.1672, 0.6675, 0.0541], ["Ga", 0.3315, 0.9998, 0.0559], ["Ga", 0.1655, 0.1673, 0.054], ["Ga", 0.3331, 0.5008, 0.0546], ["Ga", 0.5006, 0.8318, 0.0554], ["Ga", 0.5004, 0.3338, 0.0553], ["Ga", 0.6661, 0.666, 0.0549], ["Ga", 0.8347, 0.9995, 0.0547], ["Ga", 0.6686, 0.169, 0.0556], ["Ga", 0.8334, 0.5016, 0.0555], ["Ga", 0.0018, 0.8348, 0.0553], ["Ga", 0.9997, 0.3347, 0.0544], ["N", 0.0, 0.5, 0.0688], ["N", 0.1667, 0.8333, 0.0688], ["N", 0.0, 0.0, 0.0688], ["N", 0.1667, 0.3333, 0.0688], ["N", 0.3333, 0.6667, 0.0688], ["N", 0.3333, 0.1667, 0.0688], ["N", 0.5, 0.5, 0.0688], ["N", 0.6667, 0.8333, 0.0688], ["N", 0.5, 0.0, 0.0688], ["N", 0.6667, 0.3333, 0.0688], ["N", 0.8333, 0.6667, 0.0688], ["N", 0.8333, 0.1667, 0.0688], ["Ga", 0.0, 0.5, 0.1103], ["Ga", 0.1667, 0.8333, 0.1103], ["Ga", 0.0, 0.0, 0.1103], ["Ga", 0.1667, 0.3333, 0.1103], ["Ga", 0.3333, 0.6667, 0.1103], ["Ga", 0.3333, 0.1667, 0.1103], ["Ga", 0.5, 0.5, 0.1103], ["Ga", 0.6667, 0.8333, 0.1103], ["Ga", 0.5, 0.0, 0.1103], ["Ga", 0.6667, 0.3333, 0.1103], ["Ga", 0.8333, 0.6667, 0.1103], ["Ga", 0.8333, 0.1667, 0.1103], ["N", 0.1667, 0.6667, 0.1239], ["N", 0.3333, 1.0, 0.1239], ["N", 0.1667, 0.1667, 0.1239], ["N", 0.3333, 0.5, 0.1239], ["N", 0.5, 0.8333, 0.1239], ["N", 0.5, 0.3333, 0.1239], ["N", 0.6667, 0.6667, 0.1239], ["N", 0.8333, 1.0, 0.1239], ["N", 0.6667, 0.1667, 0.1239], ["N", 0.8333, 0.5, 0.1239], ["N", 0.0, 0.8333, 0.1239], ["N", 1.0, 0.3333, 0.1239], ["Ga", 0.1667, 0.6667, 0.1655], ["Ga", 0.3333, 1.0, 0.1655], ["Ga", 0.1667, 0.1667, 0.1655], ["Ga", 0.3333, 0.5, 0.1655], ["Ga", 0.5, 0.8333, 0.1655], ["Ga", 0.5, 0.3333, 0.1655], ["Ga", 0.6667, 0.6667, 0.1655], ["Ga", 0.8333, 1.0, 0.1655], ["Ga", 0.6667, 0.1667, 0.1655], ["Ga", 0.8333, 0.5, 0.1655], ["Ga", 0.0, 0.8333, 0.1655], ["Ga", 1.0, 0.3333, 0.1655], ["N", 0.0, 0.5, 0.1791], ["N", 0.1667, 0.8333, 0.1791], ["N", 0.0, 0.0, 0.1791], ["N", 0.1667, 0.3333, 0.1791], ["N", 0.3333, 0.6667, 0.1791], ["N", 0.3333, 0.1667, 0.1791], ["N", 0.5, 0.5, 0.1791], ["N", 0.6667, 0.8333, 0.1791], ["N", 0.5, 0.0, 0.1791], ["N", 0.6667, 0.3333, 0.1791], ["N", 0.8333, 0.6667, 0.1791], ["N", 0.8333, 0.1667, 0.1791], ["Ga", 0.0, 0.5, 0.2207], ["Ga", 0.1667, 0.8333, 0.2207], ["Ga", 0.0, 0.0, 0.2207], ["Ga", 0.1667, 0.3333, 0.2207], ["Ga", 0.3333, 0.6667, 0.2207], ["Ga", 0.3333, 0.1667, 0.2207], ["Ga", 0.5, 0.5, 0.2207], ["Ga", 0.6667, 0.8333, 0.2207], ["Ga", 0.5, 0.0, 0.2207], ["Ga", 0.6667, 0.3333, 0.2207], ["Ga", 0.8333, 0.6667, 0.2207], ["Ga", 0.8333, 0.1667, 0.2207], ["N", 0.1667, 0.6667, 0.2343], ["N", 0.3333, 1.0, 0.2343], ["N", 0.1667, 0.1667, 0.2343], ["N", 0.3333, 0.5, 0.2343], ["N", 0.5, 0.8333, 0.2343], ["N", 0.5, 0.3333, 0.2343], ["N", 0.6667, 0.6667, 0.2343], ["N", 0.8333, 1.0, 0.2343], ["N", 0.6667, 0.1667, 0.2343], ["N", 0.8333, 0.5, 0.2343], ["N", 0.0, 0.8333, 0.2343], ["N", 1.0, 0.3333, 0.2343], ["H", 0.3333, 1.0, 0.256], ["H", 0.1667, 0.1667, 0.256], ["H", 0.3333, 0.5, 0.256], ["H", 0.5, 0.8333, 0.256], ["H", 0.6667, 0.6667, 0.256], ["H", 0.6667, 0.1667, 0.256], ["H", 0.8333, 0.5, 0.256], ["H", 0.0, 0.8333, 0.256], ["H", 1.0, 0.3333, 0.256], ["O", 0.4, 0.5744, 0.6848], ["O", 0.9299, 0.5134, 0.7663], ["O", 0.387, 0.2576, 0.772], ["Si", 0.7944, 0.4613, 0.697], ["O", 0.9568, 0.4247, 0.8668], ["Si", 0.1475, 0.3645, 0.9301], ["O", 0.8407, 0.0918, 0.7748], ["O", 0.4686, 0.1441, 0.8284], ["O", 0.8081, 0.3434, 0.6789], ["O", 0.167, 0.3796, 0.8589], ["Si", 0.5082, 0.919, 0.7844], ["O", 0.846, 0.9848, 0.7132], ["O", 0.7222, 0.2568, 0.7707], ["O", 0.7374, 0.6097, 0.8749], ["O", 0.8633, 0.9377, 0.9219], ["O", 0.7345, 0.118, 0.9091], ["O", 0.6929, 0.3555, 0.9624], ["Si", 0.4814, 0.7537, 0.9369], ["O", 0.2224, 0.2232, 0.6715], ["Si", 0.2841, 0.5845, 0.6647], ["Si", 0.3844, 0.6251, 0.7692], ["Si", 0.2084, 0.8742, 0.7943], ["Si", 0.6006, 0.1202, 0.8346], ["Si", 0.743, 0.1342, 0.7561], ["O", 0.7122, 0.0636, 0.6767], ["O", 0.3691, 0.7323, 0.9606], ["O", 0.4738, 0.0815, 0.9084], ["O", 0.1967, 0.0289, 0.7425], ["Be", 0.3213, 0.1894, 0.659], ["Si", 0.4001, 0.2395, 0.8386], ["O", 0.1755, 0.4274, 0.6555], ["O", 0.2213, 0.5882, 0.7758], ["O", 0.0647, 0.2094, 0.627], ["O", 0.2087, 0.6482, 0.8651], ["O", 0.3254, 0.1038, 0.6325], ["Si", 0.701, 0.546, 0.9062], ["O", 0.3525, 0.1572, 0.9627], ["O", 0.8539, 0.8159, 0.9724], ["O", 0.983, 0.2109, 0.6822], ["O", 0.1712, 0.7902, 0.8239], ["O", 0.51, 0.8324, 0.6866], ["Si", 0.8395, 0.1135, 0.6986], ["O", 0.1563, 0.8207, 0.7132], ["O", 0.2781, 0.343, 0.9224], ["O", 0.5145, 0.8691, 0.9123], ["O", 0.4501, 0.6133, 0.9205], ["O", 0.5019, 0.4441, 0.6359], ["Si", 0.9482, 0.8032, 0.6514], ["Si", 0.5757, 0.0234, 0.8984], ["O", 0.1135, 0.1669, 0.7709], ["O", 0.9651, 0.4841, 0.6337], ["O", 0.1538, 0.4018, 0.963], ["O", 0.4313, 0.5107, 0.7784], ["O", 0.0097, 0.4628, 0.8136], ["Si", 0.1721, 0.7714, 0.8582], ["O", 0.3474, 0.6775, 0.6364], ["O", 0.8753, 0.8076, 0.6805], ["O", 0.2182, 0.0389, 0.9143], ["Si", 0.0003, 0.2016, 0.7831], ["O", 0.3593, 0.9101, 0.7829], ["O", 0.592, 0.9923, 0.7553], ["Si", 0.0516, 0.4871, 0.7803], ["Si", 0.2148, 0.0301, 0.949], ["O", 0.6519, 0.869, 0.6365], ["Si", 0.494, 0.4079, 0.7869], ["O", 0.9015, 0.3482, 0.9371], ["O", 0.7277, 0.6653, 0.9287], ["O", 0.022, 0.092, 0.8627], ["O", 0.8831, 0.8124, 0.8399], ["Si", 0.0886, 0.8614, 0.7393], ["O", 0.0173, 0.7229, 0.8705], ["O", 0.8364, 0.6703, 0.6333], ["O", 0.844, 0.5435, 0.8334], ["Si", 0.1207, 0.483, 0.8743], ["Si", 0.5847, 0.3901, 0.6549], ["Be", 0.9418, 0.95, 0.8523], ["Si", 0.8848, 0.4215, 0.8365], ["O", 0.0287, 0.3426, 0.7673], ["O", 0.6547, 0.723, 0.7129], ["O", 0.5374, 0.4334, 0.9094], ["O", 0.0847, 0.7843, 0.6588], ["O", 0.7456, 0.2694, 0.8336], ["O", 0.2792, 0.9221, 0.8719], ["Si", 0.11, 0.2605, 0.6599], ["Si", 0.8485, 0.1867, 0.9335], ["O", 0.0153, 0.2153, 0.8171], ["O", 0.4804, 0.2329, 0.6684], ["O", 0.4771, 0.4755, 0.9626], ["O", 0.8034, 0.1071, 0.9632], ["O", 0.9246, 0.8163, 0.7342], ["O", 0.6534, 0.4569, 0.7762], ["Si", 0.8699, 0.6731, 0.8537], ["O", 0.0966, 0.7906, 0.7692], ["O", 0.2088, 0.0204, 0.7976], ["O", 0.484, 0.7633, 0.7879], ["O", 0.7313, 0.4125, 0.7278], ["Si", 0.231, 0.1234, 0.7709], ["O", 0.3828, 0.2028, 0.8725], ["Si", 0.5006, 0.7029, 0.7058], ["O", 0.2476, 0.2212, 0.8313], ["Si", 0.8372, 0.4464, 0.9453], ["O", 0.4175, 0.6688, 0.7359], ["O", 0.5854, 0.0373, 0.8642], ["O", 0.5989, 0.0152, 0.8107], ["Si", 0.8309, 0.3462, 0.6452], ["O", 0.1414, 0.4731, 0.908], ["O", 0.1799, 0.8804, 0.9611], ["Si", 0.777, 0.8116, 0.9429], ["Si", 0.1004, 0.7094, 0.6874], ["O", 0.0805, 0.0547, 0.9573], ["O", 0.5042, 0.0004, 0.6406], ["O", 0.9571, 0.5697, 0.9645], ["Si", 0.7606, 0.4139, 0.7613], ["O", 0.8108, 0.2061, 0.632], ["O", 0.6842, 0.3518, 0.6331], ["O", 0.9469, 0.5938, 0.6981], ["O", 0.6837, 0.49, 0.6795], ["Be", 0.9987, 0.0602, 0.931], ["Si", 0.8235, 0.8302, 0.7105], ["Si", 0.3377, 0.0631, 0.8914], ["O", 0.0049, 0.9482, 0.6352], ["O", 0.8052, 0.4907, 0.9147], ["Be", 0.448, 0.1014, 0.6485], ["O", 0.8092, 0.1886, 0.725], ["Si", 0.115, 0.2294, 0.8436], ["Si", 0.4375, 0.4639, 0.9299], ["O", 0.0052, 0.2041, 0.924], ["Si", 0.593, 0.9336, 0.6594], ["O", 0.6328, 0.8086, 0.956], ["O", 0.497, 0.3872, 0.8215], ["O", 0.2029, 0.6482, 0.6828]]}, "definitions": "The barrier for holes is the channel's valence edge less the insulator's, and that for electrons is the insulator's conduction edge less the channel's. By our own rule, the glass's valence edge passes over one filled level for every 20 anions, which in oxides usually puts it 0.2 to 0.7 eV under the highest, and with nitrogen can put it further. Its conduction edge passes over up to as many empty levels that are spread over fewer than ten atoms.", "notes_on_the_results": {"known_limit": "Against 12 measured cases on GaN and SiC, ten of this method's conduction edges were within about 0.8 eV, as often high as low. MgO's was about 3 eV too low, and that of an oxide of Al and Ti 1.5 eV too high. So a change in the barrier for electrons between insulators was no better than predicting none. "}, "run_times": ["r²SCAN and HSE06 on the channel's crystal (4 atoms): 11 s on 16 vCPUs (Intel Xeon).", "melt, quench and vibrations of the glass with PET-MAD, 6 runs (116 atoms): 2,391 to 2,605 s each on 4 vCPUs (AMD EPYC).", "r²SCAN relaxation of the glass in the DFT code, 6 runs (116 atoms): 122 to 390 s each on 16 vCPUs (AMD EPYC, Intel Xeon).", "levels of the glass in the DFT code, once with HSE06 and twice with dielectric-dependent PBE0, 6 runs (116 atoms): 245 to 318 s each on 16 vCPUs (AMD EPYC, Intel Xeon).", "melt and quench of the insulator on the channel with PET-MAD, 10 runs (299 atoms): 760 to 2,266 s each on 16 vCPUs (AMD EPYC, Intel Xeon).", "r²SCAN relaxation of the stack in the DFT code, 10 runs (389 atoms): 322 to 597 s each on 16 vCPUs (AMD EPYC, Intel Xeon)."]}